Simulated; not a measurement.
{"formula": "SrCaNi4Sn2", "space_group": "P-6m2", "property": "electric field gradients and quadrupole couplings", "method": {"name": "r²SCAN", "program": "our DFT code", "known_error": "In our tests on 74 crystals, 83 quadrupole couplings of various elements lay typically 10% from the measured ones, and within 25% four times in five, though small ones can be far off."}, "notes": ["The gradients are for atoms at rest. Vzz is the tensor's principal value of largest size. A coupling is the size of eQVzz/h, for the isotope's tabulated quadrupole moment Q (Stone, IAEA, INDC(NDS)-0833, 2021). A site's number counts its element's sites in the structure's order.", "Spin–orbit coupling is left out, which can move the gradients at and beside Sn. In our tests it moved some heavy elements' by next to nothing, and Bi's in Bi₂Se₃ by over half."], "caution": "Some of these results are doubtful; see the notes after them.", "values": {"sites": {"Sr": {"Vzz_1e21_V_per_m2": -8.64, "asymmetry": 0.0, "isotope": "87Sr", "quadrupole_coupling_size_MHz": 63.7, "highest_NQR_line_MHz": 10.6}, "Ca": {"Vzz_1e21_V_per_m2": -3.56, "asymmetry": 0.0, "Vzz_axis": "along c (towards a neighbouring Ni)", "isotope": "43Ca", "quadrupole_coupling_size_MHz": 3.52, "highest_NQR_line_MHz": 0.753}, "Ni1": {"Vzz_1e21_V_per_m2": 2.75, "asymmetry": 0.0, "isotope": "61Ni", "quadrupole_coupling_size_MHz": 10.8, "highest_NQR_line_MHz": 5.39}, "Ni2": {"Vzz_1e21_V_per_m2": 3.45, "asymmetry": 0.0, "isotope": "61Ni", "quadrupole_coupling_size_MHz": 13.5, "highest_NQR_line_MHz": 6.75}, "Sn": {"Vzz_1e21_V_per_m2": 22.5, "asymmetry": 0.0}}}, "structure": {"cell": {"a": 4.331, "c": 10.166}, "sites": [["Sr", "1a", 0, 0, 0], ["Ca", "1d", "1/3", "2/3", 0.5], ["Ni", "2g", 0, 0, 0.2927], ["Ni", "2h", "1/3", "2/3", 0.2262], ["Sn", "2i", "2/3", "1/3", 0.2596]], "relaxed_in": "r²SCAN", "starting_structure": "a calculated one from the Open Quantum Materials Database"}, "ground_state": {"method": "r²SCAN", "program": "our DFT code", "energy_above_hull_meV_per_atom": 65, "magnetic_order": "none"}, "notes_on_the_results": {"notes": ["The gradient at Ni1 and Ni2 is less sure than the known error says. In our repeats of gradients over 0.3 × 10²¹ V/m² that passed our other checks, our DFT code's and VASP's sizes differed by over a quarter at 17 of 48 sites of Ni and 12 of 44 of Ir, against 4% of all others.", "At Sr, Ni1, Ni2 and Sn, a coarser mesh of k-points may change the gradient by up to a quarter, or by 0.04 × 10²¹ V/m² where it is small."]}, "run_times": {"this_property": ["Our DFT code, r²SCAN single point with electric field gradients (8 atoms, 2,888 k-points): 26 s on 16 vCPUs (AMD EPYC).", "Our DFT code, r²SCAN single point with electric field gradients (8 atoms, 1,575 k-points): 39 s on 4 vCPUs (AMD EPYC).", "Together these used 9.5 vCPU-minutes."]}}